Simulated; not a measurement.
{"step": "HI* → H* + I*", "covered_by": "(EtCp)*, 4 in the cell, or 2.3 a nm²", "abbreviations": {"EtCp": "ethylcyclopentadienyl, C7H9"}, "face": "Mo(110)", "about": "Part of a network of reactions for the thermal atomic layer deposition of Mo on itself. The slab was cut from the crystal at rev-vdW-DF2's lattice (a = 3.149 Å), and is 6.7 Å thick, with its lowest 50% of atoms held. In rev-vdW-DF2's tests of this slab with Cl, CO and an adatom, a finer k-mesh than the energies' moved an energy of adsorption by up to 0.03 eV (1.5%), a wider cell (where the site was the same) by 0.02 eV (0.8%), and more held layers by 0.02 eV (0.9%), where the percentages are of those energies' mean size. ", "method": "Plane-wave PAW DFT in our DFT code. rev-vdW-DF2 made the structures and vibrations, from starts that learned potentials proposed, and r²SCAN+rVV10, optB88-vdW and RPBE are single points on those structures. optB88-vdW is close kin to rev-vdW-DF2, so their agreement shows little. RPBE has no dispersion, so it binds large fragments too weakly, to the slab and to each other. A star marks what is adsorbed. Energies are electronic, with no zero-point energy unless they say so. PET-MAD ran with D3 dispersion. The slab is Mo100, with its lowest 50 atoms held, in a cell of 1.75 nm² by 25 Å, with a dipole correction. Its k-mesh is 2×2 shifted for structures and 3×3 for energies, which are extrapolated from a Gaussian smearing of 0.2 eV. Each energy had a search for lower electronic states. rev-vdW-DF2's also tested for a magnet, and the other methods have spin only where it found one. In a bond or a structure the slab's atoms are marked (s) and the layer's (l), and z is from the slab's highest atom under the layer alone. Atoms count as bonded within 1.22 times the sum of their covalent radii plus 0.1 Å, and hollows of different stacking aren't told apart. Wavenumbers are with the slab held still, so by the reduced mass the stretch of a bond to one of its atoms is too low, by up to about half where that atom is much the lighter. The layer is held still too, so the stretch of a heavy atom's bond to one of its light atoms can be several times too low. The layer's copies are spectators, and whatever the equation names is added to them. Every structure has that same count, which stay whole on the slab but are arranged anew, and its energy is taken against the layer alone, as its own search arranged it, which needn't be the lowest way. What is added can squeeze the spectators into the rest of a small cell, which can cost more than on a wide face at this coverage. Only a metal atom that is added, bare or in a complex, may bond to spectators, and not if one of its ligands is their like. Any other bond to one counts as another species, and so as another step. Whether such a layer would form, or last at a process's temperature, isn't tested here. Each reactant and product is at its lowest found, in a cell of its own with the whole layer.", "the_layer_alone_in_rev-vdW-DF2": {"copies_by_their_bonds": {"C to 1 Mo; C to 2 Mo (×4)": 3, "C to 1 Mo (×2); C to 2 Mo; C to 3 Mo (×2)": 1}}, "search": "The learned potential PET-MAD began 18 scans and 40 guesses with the bonds half made, tried tops in 112 further arrangements of the spectators, and refined the lowest. DFT tried 2 of its lowest paths, and a lower one may exist. Moves between sites, of the spectators too, are taken to be faster than the step.", "known_errors": ["Against 15 barriers of small molecules on Ru, Rh, Ir and NiAl, derived from measurements (three are those of functionals that match molecular beams, one of them RPBE), the mean absolute error was 0.41 eV (46% of the mean size) in rev-vdW-DF2, 0.50 (55%) in r²SCAN+rVV10, 0.35 (39%) in optB88-vdW and 0.16 (18%) in RPBE. On average rev-vdW-DF2 put the 7 from the gas 0.56 eV (77%) too low, the 5 splittings on the surface 0.29 eV (31%) too low and the 3 recombinations 0.28 eV (22%) too high. In rev-vdW-DF2, 29 differences between them of over 0.2 eV (0.87 on average) were 58% off, and 86% had the right sign. So rev-vdW-DF2 missed our pass mark (0.2 eV and 25%, with differences under 50% off and 85% right in sign). RPBE met it. Trends between faces are barely tested. No measured case had a halogen, a precursor or a large ligand, or was on Mo or a silicide.", "That check is of clean faces. Among spectators only two values were checked, water's binding among O on Ru and CO's barrier to burning among O on Rh (with 0.44 of a layer, against the measured 0.5), and the mean absolute error was 0.18 eV (20% of the mean size) in rev-vdW-DF2, 0.33 (37%) in r²SCAN+rVV10, 0.18 (21%) in optB88-vdW and 0.27 (30%) in RPBE. These are too few for a pass.", "A lower arrangement may exist. A fragment that is no step's reactant has seldom had such a start.", "Of 161 random states and tops on covered faces, a search twice as long from another seed found one lower by over 0.1 eV for 29 (18%), by 1.12 eV at most, and only a higher one for 25. It found one for 1 of the 2 that had none.", "In 14 random cases with no spin in the narrower cells, VASP's r²SCAN+rVV10 gave the saddles' heights over their two ends within 0.008 eV of this program's on average (1.0% of their mean size), and 0.04 eV at worst."], "outcome": "On the lowest proposed path DFT found no saddle, and its start relaxed straight to the products. The top is no stationary point: DFT relaxed it with its reacting coordinates held where PET-MAD's path was highest, and with springs on any other bond within the adsorbate that was about to part.", "reaction_energy_eV": {"covered": {"rev-vdW-DF2": -2.75, "r²SCAN+rVV10": -3.14, "optB88-vdW": -2.66, "RPBE": -1.7, "range": "1.44 eV, 56% of their mean size (0.48 eV without RPBE)", "signs": "agree"}, "clean": {"rev-vdW-DF2": -2.44, "r²SCAN+rVV10": -2.66, "optB88-vdW": -2.44, "RPBE": -2.37}}, "in_rev-vdW-DF2": {"apart": {"HI*": "it lies clear of the slab", "H*": "H to 3 Mo", "I*": "I to 3 Mo"}, "along_the_path": {"top": {"eV_against_the_top_on_the_structures_mesh": 0.0, "parting_I1–H2_Å": 1.87, "bonded": "no bond to the slab"}, "after": {"eV_against_the_top_on_the_structures_mesh": -1.06, "parting_I1–H2_Å": 3.53, "bonded": "H to 2 Mo"}}, "at_the_top": {"bonds_to_the_slab_Å": "none, and the nearest contact is 2.52 Å", "own_bonds_Å": {"I1–H2": 1.87}, "bader_charge_e": -0.39, "bader_charges_e": {"I1": -0.28, "H2": -0.11}, "work_function_eV": {"the_layer_alone": 3.34, "with_it": 3.82}, "wavenumbers_cm-1": "281i 26 72 187 495 778", "to_the_nearest_spectators_Å": ["I1–H(l) 2.75", "I1–H(l) 2.77", "I1–H(l) 3.76"], "structure_Å": "I1 0.00 0.00 4.07; H2 0.01 0.01 2.20; H(l) -2.16 0.81 2.56; H(l) 0.05 -2.25 2.45; H(l) 2.27 2.69 2.72"}}, "notes": ["HI* is bound differently on the clean face (I to 2 Mo), so the two faces' values are of unlike states.", "Some of the clean face's values are from a cell of another width.", "On the clean face, the saddle's mode hardly changes the reacting I–H distance, so it's mainly another motion, such as a turn, a slide or an approach to the slab.", "Where a top lies below the reactants or the products, the barrier is only the rise to the higher of those."], "doubts": ["The barrier to getting through the layer from the gas has no estimate here, and may be what limits this step.", "Some of these results are doubtful; see the notes after them."], "notes_on_the_results": {"doubts": ["In rev-vdW-DF2 1 of 4 starts of HI* didn't stay as they were. The lowest of those became H* + I*, 1.27 eV below the given state, which may be short-lived.", "In rev-vdW-DF2 1 of 5 starts of HI* on the clean face didn't stay as they were. The lowest of those became H* + I*, 2.49 eV below the given state, which may be short-lived.", "Another path has a saddle in rev-vdW-DF2, at +0.32 eV from this top."]}, "run_times": ["a search for a fragment's layers with the learned potential PET-MAD (244 atoms): 8,285 s on 16 vCPUs (AMD EPYC).", "anneals by molecular dynamics, and relaxations with a learned potential, and not DFT (164 atoms): 132 s on one shared H100.", "relaxations with a learned potential, and not DFT (164 atoms): 2 s on one shared H100.", "rev-vdW-DF2 relaxation of a slab in our DFT code, 4 runs (164 atoms): 325 to 925 s each on 16 vCPUs (AMD EPYC).", "a run of our DFT code that needed more memory, 2 runs (164 to 166 atoms): 328 to 347 s each on 16 vCPUs (AMD EPYC).", "rev-vdW-DF2 single point on a slab in our DFT code, with a search for lower electronic states, 2 runs (164 to 166 atoms): 275 to 299 s each on 32 vCPUs (AMD EPYC).", "a search for a fragment's poses with the learned potential PET-MAD (102 atoms): 227 s on 16 vCPUs (Intel Xeon).", "a search for a step's saddles with the learned potential PET-MAD, 2 runs (102 to 166 atoms): 1,050 to 3,955 s each on 16 vCPUs (Intel Xeon).", "a search for a fragment's poses among spectators with the learned potential PET-MAD (166 atoms): 762 s on 16 vCPUs (AMD EPYC).", "rev-vdW-DF2 search for a saddle and its ends in our DFT code, with the learned potential PET-MAD choosing the steps (166 atoms): 3,053 s on 16 vCPUs (Intel Xeon).", "rev-vdW-DF2 single point on a slab in our DFT code, with a search for lower electronic states, 2 runs (164 atoms): 218 to 1,869 s each on 16 vCPUs (Intel Xeon).", "r²SCAN+rVV10 single point on a slab in our DFT code, with a search for lower electronic states, 2 runs (164 to 166 atoms): 633 to 698 s each on 16 vCPUs (Intel Xeon).", "optB88-vdW single point on a slab in our DFT code, with a search for lower electronic states, 2 runs (164 to 166 atoms): 133 to 138 s each on 16 vCPUs (AMD EPYC).", "RPBE single point on a slab in our DFT code, with a search for lower electronic states, 2 runs (164 to 166 atoms): 348 to 390 s each on 16 vCPUs (Intel Xeon).", "rev-vdW-DF2 force constants of an adsorbate by finite differences in our DFT code (166 atoms): 757 s on 16 vCPUs (Intel Xeon)."]}